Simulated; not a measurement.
{"formula": "Sn2P2O7", "space_group": "P2_1/c", "property": "relaxed structure and formation energy", "method": {"name": "r²SCAN", "program": "dft", "known_error": "On oxides and halides in our tests, it missed measured formation enthalpies by 0.07 eV per atom and volumes by 1% on average. Its competing phases and elements may have used any of our builds. Put on one zero, their energies agreed within 0.13 meV per atom in nine of ten, but about one magnetic run in fifty ended in another state."}, "notes": ["A learned potential took the relaxation's first steps, and DFT finished it. No distortion of lower symmetry was looked for, except any that an order of spins or orbitals brings, so the crystal may be unstable against one.", "The values with spin–orbit coupling rest on a further run, with no atom moved. All the others leave it out.", "The hull is built from a list of measured and predicted phases of these elements, in the same method. Most of those were relaxed by a learned potential and then loosely by DFT, which in a few left the potential's cell as it was.", "A label such as O1 counts that element's sites, in the structure's order.", "The formation energy is relative to grey Sn, black P (measured enthalpies usually start from red P or else from white P, which lies higher) and O₂ molecules.", "The relaxed crystal is itself among the listed phases, one from the Materials Project.", "The gap in r²SCAN is typically 20 to 30% too narrow, by our tests."], "structure": {"cell": {"a": 5.227, "b": 9.661, "c": 7.443, "beta": 115.21}, "sites": [["Sn", "4e", 0.3535, 0.1178, 0.6408], ["P", "4e", 0.116, 0.6079, 0.3917], ["O", "2a", 0, 0, 0], ["O", "4e", 0.0846, 0.2302, 0.171], ["O", "4e", 0.1033, 0.5367, 0.2047], ["O", "4e", 0.4147, 0.6454, 0.5359]], "relaxed_in": "r²SCAN", "before_relaxation": {"source": "a calculated one from the Materials Project", "space_group": "P2_1/c", "cell": {"a": 5.188, "b": 9.655, "c": 7.36, "beta": 114.79}, "sites": [["Sn", "4e", 0.3529, 0.1181, 0.6343], ["P", "4e", 0.1178, 0.6084, 0.3925], ["O", "2a", 0, 0, 0], ["O", "4e", 0.0826, 0.2307, 0.169], ["O", "4e", 0.1054, 0.5387, 0.2029], ["O", "4e", 0.4168, 0.645, 0.5375]]}}, "values": {"formation_energy_eV_per_atom": -2.045, "energy_above_hull_meV_per_atom": 16, "cohesive_energy_eV_per_atom": 5.06, "band_gap_eV": 3.81, "gap_is_direct": false, "least_direct_gap_eV": 3.88, "density_g_per_cm3": 4.02, "volume_Å3_per_atom": 15.46, "magnetic_order": "none", "formation_energy_with_spin_orbit_eV_per_atom": -2.039, "band_gap_with_spin_orbit_eV": 3.79, "least_direct_gap_with_spin_orbit_eV": 3.86, "dimensions_of_bonding": 3, "is_polar": false, "nearest_neighbours_Å": {"P–O": 1.51, "Sn–O": 2.11}, "neighbours": {"Sn": "4 O (3 at 2.11 to 2.20 and 1 at 2.77 Å) [SnO₃ trigonal pyramid; 1 more O at 3.13 Å]", "P": "4 O at 1.51 to 1.59 Å", "O1": "2 P at 1.59 Å (180° apart)", "O2": "1 P at 1.52 Å and 1 Sn at 2.11 Å (P–O–Sn 156°)", "O3": "1 P at 1.53 Å and 2 Sn at 2.17 and 2.77 Å", "O4": "1 P at 1.51 Å and 1 Sn at 2.20 Å (P–O–Sn 132°)"}, "shortest_distances_of_other_pairs_Å": {"Sn–Sn": 3.83}, "lowest_mixture_of_other_formulas": [{"formula": "Sn3(PO4)2", "space_group": "P2_1/c", "share_of_atoms": 0.636, "formation_energy_eV_per_atom": -1.993, "structure_is_from": "the Materials Project"}, {"formula": "SnP2O7", "space_group": "P-1", "share_of_atoms": 0.35, "formation_energy_eV_per_atom": -2.238, "structure_is_from": "the Materials Project"}, {"formula": "P", "share_of_atoms": 0.014}], "energy_above_that_mixture_meV_per_atom": 6}, "measured": ["Measured on Sn2P2O7 (amorphous): density 4.009 g/cm³ (288.6 K).", "Measured on Sn2P2O7 (amorphous): density 4.009 g/cm³ (289.6 K, amorphous powder).", "Measured on Sn2P2O7 (P-1): volume 15.19 Å³/atom (293 K, diffraction).", "Measured on Sn2P2O7 (P-1): volume 15.01 Å³/atom (93 K, diffraction)."], "notes_on_the_results": {"notes": ["Through its 4 O, Sn shares an edge with 1 Sn, and corners with 4 P. Through its 4 O, P shares corners with 4 Sn and 1 P (P–O–P 180°).", "The crystal lies 16 meV per atom above another structure of this formula, a measured one (COD 4000542) in space group P-1. That structure has a formation energy of −2.061 eV per atom and 15.7 Å³ per atom, and is listed with 44 atoms in its primitive cell. On its own mesh of k-points, that structure's gap is 3.8 eV in r²SCAN.", "No moments survive from a start with parallel spins.", "The band gap is indirect, from a point near k = (0.17, 0, −0.49) to the zone-boundary point k = (0, 0, 0.5). At their nearest, the two edges' k-points lie 0.23 Å⁻¹ apart. The least direct gap lies at a point near k = (0.07, 0, −0.54). Here k is in the reciprocal axes of the conventional cell."]}, "run_times": {"relaxation_and_ground_state": ["r²SCAN single point, 3 runs (22 atoms): from 8 s (20 k-points) to 25 s (120 k-points) on 4 vCPUs, summing to 49 s.", "r²SCAN relaxation (22 atoms, 36 k-points, 8 steps): 19 s on 4 vCPUs (Intel Xeon 6975P-C).", "r²SCAN single point with band energies, 3 runs (22 atoms, 36 k-points): from 9 s (bands at 54 k-points) to 14 s (bands at 78 k-points) on 16 vCPUs (AMD EPYC), summing to 34 s.", "r²SCAN single point with band energies (22 atoms, 36 k-points, bands at 15 k-points): 14 s on 4 vCPUs (AMD EPYC).", "r²SCAN+SOC single point with band energies (22 atoms, 20 k-points, bands at 15 k-points): 16 s on 16 vCPUs (AMD EPYC).", "Together these used 19 vCPU-minutes."]}}